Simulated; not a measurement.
{"series": "Selective deposition: a layer of OctPO₃H₂ [octylphosphonic acid] on each surface", "what_changes": "the surface", "about": "These values are gathered from the members' own records, and the series may have further members that aren't given here. A pair of members is compared in the methods that have both. The methods disagree on it if two put it in opposite orders, each by more than any stated margin, and it's otherwise too close to tell if one is within that margin. Signs are counted likewise. A percentage is null where the mean size is within the margin. Agreement between methods doesn't show that they're right.", "quantities": [{"quantity": "the energy of adding the first molecule, in eV", "methods_and_checks": [{"for": ["amorphous Al₂O₃ with 7.2 OH per nm²", "amorphous SiO₂ with 4.1 OH per nm²", "amorphous Si₃N₄ with 4.3 NH₂ and 4.3 NH per nm²", "methylated amorphous SiO₂ (a model of SiOCH), with 2.8 Si–CH₃ and 1.4 OH per nm²"], "about": "Plane-wave PAW DFT on slabs in the DFT code, with no zero-point terms. Learned potentials proposed the packings, r²SCAN+rVV10 relaxed them, and any other method is a single point on those. Each energy is that of its own equation, and the full layer is by our own criterion. A lower packing may exist. This method's transition states missed our check against measurements: r²SCAN+rVV10 put 18 of 19, mostly of small molecules on silicon and metals, lower against the gas than experiments do, and was off by 0.38 eV on average (76% of their mean size, or 3.7 decades in a rate at 250 °C), and rev-vdW-DF2 by 0.30 eV (59%). A second check judged r²SCAN+rVV10's mean errors by pass marks that we fixed beforehand. Its measurements are mostly of small molecules, and its desorptions mostly of weakly bound ones, near 200 K. The 55 free-energy barriers to desorption from metals were 22% off, mostly too high, which passes, but is no better than guessing one value for all (rev-vdW-DF2 was 30% off, mostly too low, and misses). Without Au and Ag r²SCAN+rVV10's error is 32%, which would miss. The 31 on bare oxides and graphite were 18% off, which passes (rev-vdW-DF2 was 29% off, and misses). The 20 prefactors of desorption were 1.5 decades off, mostly too high, which only just passes, but is no better than guessing one value for all. The 16 free-energy barriers to a first reaction on metals were 26% off, mostly too low, which misses (rev-vdW-DF2 was 26% off, mostly too low, and misses). The 14 free-energy barriers to a layer's decomposition on metals were 51% off, mostly too high, which misses, and is no better than guessing one value for all (rev-vdW-DF2 was 50% off, and misses). The worst was four times too high, in a perfect layer that left its fragments no free site, and 3 more layers gave no value. The 10 chances that a precursor reacts at a collision were 4.2 decades off, too high in 8, which misses, and is no better than guessing one value for all (rev-vdW-DF2 was 4.0 decades off, too high in 8, and misses). About half of those references are our estimates from the dose that saturates a face, whereas the calculation is for its best site. The 12 chances that H₂ or CH₄ reacts at a collision with a metal were 1.6 decades off, too high in 12, which passes (rev-vdW-DF2 was 1.0 decades off, too high in 10, and passes). The 43 full layers' densities were 27% off, which misses. On metals the outcome was right for 42 of 43 molecules that react on heating, and 18 of 27 that leave whole, which misses. Another 5 of its slowest cases hadn't ended. No rate was checked for a precursor of Mo, Ru or Hf, on a native oxide, or for any precursor on a layer. These are calculated steps on ideal slabs, and no forecast of whether or where a film grows, even where the methods agree. A rule that we built on such steps called 22 of 50 published cases of selective deposition rightly (44%), where always saying “no selectivity” gets 25."}, {"for": ["bare Cu(111)", "bare Mo(110)", "bare Ru(0001)", "bare TiN(100)", "bare W(110)"], "about": "Plane-wave PAW DFT on slabs in the DFT code, with no zero-point terms. Learned potentials proposed the packings, r²SCAN+rVV10 relaxed them, and any other method is a single point on those. Each energy is that of its own equation, and the full layer is by our own criterion. A lower packing may exist. This method's transition states missed our check against measurements: r²SCAN+rVV10 put 18 of 19, mostly of small molecules on silicon and metals, lower against the gas than experiments do, and was off by 0.38 eV on average (76% of their mean size, or 3.7 decades in a rate at 250 °C), and rev-vdW-DF2 by 0.30 eV (59%). A second check judged r²SCAN+rVV10's mean errors by pass marks that we fixed beforehand. Its measurements are mostly of small molecules, and its desorptions mostly of weakly bound ones, near 200 K. The 55 free-energy barriers to desorption from metals were 22% off, mostly too high, which passes, but is no better than guessing one value for all (rev-vdW-DF2 was 30% off, mostly too low, and misses). Without Au and Ag r²SCAN+rVV10's error is 32%, which would miss. The 31 on bare oxides and graphite were 18% off, which passes (rev-vdW-DF2 was 29% off, and misses). The 20 prefactors of desorption were 1.5 decades off, mostly too high, which only just passes, but is no better than guessing one value for all. The 16 free-energy barriers to a first reaction on metals were 26% off, mostly too low, which misses (rev-vdW-DF2 was 26% off, mostly too low, and misses). The 14 free-energy barriers to a layer's decomposition on metals were 51% off, mostly too high, which misses, and is no better than guessing one value for all (rev-vdW-DF2 was 50% off, and misses). The worst was four times too high, in a perfect layer that left its fragments no free site, and 3 more layers gave no value. The 10 chances that a precursor reacts at a collision were 4.2 decades off, too high in 8, which misses, and is no better than guessing one value for all (rev-vdW-DF2 was 4.0 decades off, too high in 8, and misses). About half of those references are our estimates from the dose that saturates a face, whereas the calculation is for its best site. The 12 chances that H₂ or CH₄ reacts at a collision with a metal were 1.6 decades off, too high in 12, which passes (rev-vdW-DF2 was 1.0 decades off, too high in 10, and passes). The 43 full layers' densities were 27% off, which misses. On metals the outcome was right for 42 of 43 molecules that react on heating, and 18 of 27 that leave whole, which misses. Another 5 of its slowest cases hadn't ended. No rate was checked for a precursor of Mo, Ru or Hf, on a native oxide, or for any precursor on a layer. The agreement is also counted without RPBE, for lack of a dispersion term. These are calculated steps on ideal slabs, and no forecast of whether or where a film grows, even where the methods agree. A rule that we built on such steps called 22 of 50 published cases of selective deposition rightly (44%), where always saying “no selectivity” gets 25."}], "members": [{"member": "amorphous Al₂O₃ with 7.2 OH per nm²", "note": "OctPO₃H₂ → OctPO₃H₂*, up to 4.5 per nm². Its own record lists a doubt.", "r²SCAN+rVV10": -2.69, "rev-vdW-DF2": -2.44, "optB88-vdW": -2.81, "HSE06-D3(BJ)": -2.7, "ωB97M-V": -2.7}, {"member": "amorphous SiO₂ with 4.1 OH per nm²", "note": "OctPO₃H₂ + OH* → PC₈H₁₈O₃* + H₂O, up to 4.1 per nm². Its own record lists a doubt.", "r²SCAN+rVV10": -1.18, "rev-vdW-DF2": -1.11, "optB88-vdW": -1.49, "HSE06-D3(BJ)": -1.34, "ωB97M-V": -1.28}, {"member": "amorphous Si₃N₄ with 4.3 NH₂ and 4.3 NH per nm²", "note": "OctPO₃H₂ + NH₂* → PC₈H₁₈O₃* + NH₃, up to 4.3 per nm².", "r²SCAN+rVV10": -1.85, "rev-vdW-DF2": -1.72, "optB88-vdW": -2.02, "HSE06-D3(BJ)": -2.02, "ωB97M-V": -1.92}, {"member": "bare Cu(111)", "note": "OctPO₃H₂ → PC₈H₁₈O₃* + ½ H₂ (scission of its O–H bond), up to 5.4 per nm².", "r²SCAN+rVV10": -1.92, "rev-vdW-DF2": -1.31, "optB88-vdW": -1.59, "RPBE": 0.8}, {"member": "bare Mo(110)", "note": "OctPO₃H₂ → PC₈H₁₈O₃* + ½ H₂ (scission of its O–H bond), up to 5.9 per nm².", "r²SCAN+rVV10": -3.55, "rev-vdW-DF2": -3.2, "optB88-vdW": -3.41, "RPBE": -0.95}, {"member": "bare Ru(0001)", "note": "OctPO₃H₂ → PC₈H₁₈O₃* + ½ H₂ (scission of its O–H bond), up to 5.7 per nm².", "r²SCAN+rVV10": -2.76, "rev-vdW-DF2": -2.25, "optB88-vdW": -2.45, "RPBE": 0.35}, {"member": "bare TiN(100)", "note": "OctPO₃H₂ → PC₈H₁₈O₃* + ½ H₂ (scission of its O–H bond at the face's N), up to 5.0 per nm². Its own record lists a doubt.", "r²SCAN+rVV10": -3.73, "rev-vdW-DF2": -3.21, "optB88-vdW": -3.6, "RPBE": -0.97}, {"member": "bare W(110)", "note": "OctPO₃H₂ → PC₈H₁₈O₃* + ½ H₂ (scission of its O–H bond), up to 5.4 per nm². Its own record lists a doubt.", "r²SCAN+rVV10": -3.37, "rev-vdW-DF2": -2.99, "optB88-vdW": -3.21, "RPBE": -0.76}, {"member": "methylated amorphous SiO₂ (a model of SiOCH), with 2.8 Si–CH₃ and 1.4 OH per nm²", "note": "OctPO₃H₂ + OH* → PC₈H₁₈O₃* + H₂O, up to 0.7 per nm². Its own record lists a doubt.", "r²SCAN+rVV10": -0.68, "rev-vdW-DF2": -0.6, "optB88-vdW": -0.91, "HSE06-D3(BJ)": -0.81, "ωB97M-V": -0.79}], "agreement": {"margin": 0.03, "all methods but RPBE": {"on_each_member's_sign": {"agree": 9, "disagree": 0}, "on_each_pair's_order": {"agree": 33, "disagree": 2, "too_close_to_tell": 1}}, "all methods": {"on_each_member's_sign": {"agree": 7, "disagree": 2}, "on_each_pair's_order": {"agree": 33, "disagree": 2, "too_close_to_tell": 1}}, "rev-vdW-DF2 against r²SCAN+rVV10": {"on_each_member's_sign": {"agree": 9, "disagree": 0}, "on_each_pair's_order": {"agree": 33, "disagree": 2, "too_close_to_tell": 1}, "mean_difference": 0.322, "mean_absolute_difference_as_percent_of_the_mean_size": 13.3, "mean_absolute_difference_in_changes_between_members_as_percent_of_their_mean_size": 18.8}, "optB88-vdW against r²SCAN+rVV10": {"on_each_member's_sign": {"agree": 9, "disagree": 0}, "on_each_pair's_order": {"agree": 34, "disagree": 2}, "mean_difference": 0.0267, "mean_absolute_difference_as_percent_of_the_mean_size": 8.7, "mean_absolute_difference_in_changes_between_members_as_percent_of_their_mean_size": 22.0}, "HSE06-D3(BJ) against r²SCAN+rVV10": {"on_each_member's_sign": {"agree": 4, "disagree": 0}, "on_each_pair's_order": {"agree": 6, "disagree": 0}, "mean_difference": -0.118, "mean_absolute_difference_as_percent_of_the_mean_size": 7.3, "mean_absolute_difference_in_changes_between_members_as_percent_of_their_mean_size": 7.6}, "ωB97M-V against r²SCAN+rVV10": {"on_each_member's_sign": {"agree": 4, "disagree": 0}, "on_each_pair's_order": {"agree": 6, "disagree": 0}, "mean_difference": -0.0725, "mean_absolute_difference_as_percent_of_the_mean_size": 4.5, "mean_absolute_difference_in_changes_between_members_as_percent_of_their_mean_size": 4.9}, "RPBE against r²SCAN+rVV10": {"on_each_member's_sign": {"agree": 3, "disagree": 2}, "on_each_pair's_order": {"agree": 9, "disagree": 0, "too_close_to_tell": 1}, "mean_difference": 2.76, "mean_absolute_difference_as_percent_of_the_mean_size": 90.0, "mean_absolute_difference_in_changes_between_members_as_percent_of_their_mean_size": 26.5}}}, {"quantity": "the mean energy of adding a molecule, up to the full layer, in eV", "methods_and_checks": [{"for": ["amorphous Al₂O₃ with 7.2 OH per nm²", "amorphous SiO₂ with 4.1 OH per nm²", "amorphous Si₃N₄ with 4.3 NH₂ and 4.3 NH per nm²", "methylated amorphous SiO₂ (a model of SiOCH), with 2.8 Si–CH₃ and 1.4 OH per nm²"], "about": "Plane-wave PAW DFT on slabs in the DFT code, with no zero-point terms. Learned potentials proposed the packings, r²SCAN+rVV10 relaxed them, and any other method is a single point on those. Each energy is that of its own equation, and the full layer is by our own criterion. A lower packing may exist. This method's transition states missed our check against measurements: r²SCAN+rVV10 put 18 of 19, mostly of small molecules on silicon and metals, lower against the gas than experiments do, and was off by 0.38 eV on average (76% of their mean size, or 3.7 decades in a rate at 250 °C), and rev-vdW-DF2 by 0.30 eV (59%). A second check judged r²SCAN+rVV10's mean errors by pass marks that we fixed beforehand. Its measurements are mostly of small molecules, and its desorptions mostly of weakly bound ones, near 200 K. The 55 free-energy barriers to desorption from metals were 22% off, mostly too high, which passes, but is no better than guessing one value for all (rev-vdW-DF2 was 30% off, mostly too low, and misses). Without Au and Ag r²SCAN+rVV10's error is 32%, which would miss. The 31 on bare oxides and graphite were 18% off, which passes (rev-vdW-DF2 was 29% off, and misses). The 20 prefactors of desorption were 1.5 decades off, mostly too high, which only just passes, but is no better than guessing one value for all. The 16 free-energy barriers to a first reaction on metals were 26% off, mostly too low, which misses (rev-vdW-DF2 was 26% off, mostly too low, and misses). The 14 free-energy barriers to a layer's decomposition on metals were 51% off, mostly too high, which misses, and is no better than guessing one value for all (rev-vdW-DF2 was 50% off, and misses). The worst was four times too high, in a perfect layer that left its fragments no free site, and 3 more layers gave no value. The 10 chances that a precursor reacts at a collision were 4.2 decades off, too high in 8, which misses, and is no better than guessing one value for all (rev-vdW-DF2 was 4.0 decades off, too high in 8, and misses). About half of those references are our estimates from the dose that saturates a face, whereas the calculation is for its best site. The 12 chances that H₂ or CH₄ reacts at a collision with a metal were 1.6 decades off, too high in 12, which passes (rev-vdW-DF2 was 1.0 decades off, too high in 10, and passes). The 43 full layers' densities were 27% off, which misses. On metals the outcome was right for 42 of 43 molecules that react on heating, and 18 of 27 that leave whole, which misses. Another 5 of its slowest cases hadn't ended. No rate was checked for a precursor of Mo, Ru or Hf, on a native oxide, or for any precursor on a layer. These are calculated steps on ideal slabs, and no forecast of whether or where a film grows, even where the methods agree. A rule that we built on such steps called 22 of 50 published cases of selective deposition rightly (44%), where always saying “no selectivity” gets 25."}, {"for": ["bare Cu(111)", "bare Mo(110)", "bare Ru(0001)", "bare TiN(100)", "bare W(110)"], "about": "Plane-wave PAW DFT on slabs in the DFT code, with no zero-point terms. Learned potentials proposed the packings, r²SCAN+rVV10 relaxed them, and any other method is a single point on those. Each energy is that of its own equation, and the full layer is by our own criterion. A lower packing may exist. This method's transition states missed our check against measurements: r²SCAN+rVV10 put 18 of 19, mostly of small molecules on silicon and metals, lower against the gas than experiments do, and was off by 0.38 eV on average (76% of their mean size, or 3.7 decades in a rate at 250 °C), and rev-vdW-DF2 by 0.30 eV (59%). A second check judged r²SCAN+rVV10's mean errors by pass marks that we fixed beforehand. Its measurements are mostly of small molecules, and its desorptions mostly of weakly bound ones, near 200 K. The 55 free-energy barriers to desorption from metals were 22% off, mostly too high, which passes, but is no better than guessing one value for all (rev-vdW-DF2 was 30% off, mostly too low, and misses). Without Au and Ag r²SCAN+rVV10's error is 32%, which would miss. The 31 on bare oxides and graphite were 18% off, which passes (rev-vdW-DF2 was 29% off, and misses). The 20 prefactors of desorption were 1.5 decades off, mostly too high, which only just passes, but is no better than guessing one value for all. The 16 free-energy barriers to a first reaction on metals were 26% off, mostly too low, which misses (rev-vdW-DF2 was 26% off, mostly too low, and misses). The 14 free-energy barriers to a layer's decomposition on metals were 51% off, mostly too high, which misses, and is no better than guessing one value for all (rev-vdW-DF2 was 50% off, and misses). The worst was four times too high, in a perfect layer that left its fragments no free site, and 3 more layers gave no value. The 10 chances that a precursor reacts at a collision were 4.2 decades off, too high in 8, which misses, and is no better than guessing one value for all (rev-vdW-DF2 was 4.0 decades off, too high in 8, and misses). About half of those references are our estimates from the dose that saturates a face, whereas the calculation is for its best site. The 12 chances that H₂ or CH₄ reacts at a collision with a metal were 1.6 decades off, too high in 12, which passes (rev-vdW-DF2 was 1.0 decades off, too high in 10, and passes). The 43 full layers' densities were 27% off, which misses. On metals the outcome was right for 42 of 43 molecules that react on heating, and 18 of 27 that leave whole, which misses. Another 5 of its slowest cases hadn't ended. No rate was checked for a precursor of Mo, Ru or Hf, on a native oxide, or for any precursor on a layer. The agreement is also counted without RPBE, for lack of a dispersion term. These are calculated steps on ideal slabs, and no forecast of whether or where a film grows, even where the methods agree. A rule that we built on such steps called 22 of 50 published cases of selective deposition rightly (44%), where always saying “no selectivity” gets 25."}], "members": [{"member": "amorphous Al₂O₃ with 7.2 OH per nm²", "note": "OctPO₃H₂ → OctPO₃H₂*, up to 4.5 per nm². Its own record lists a doubt.", "r²SCAN+rVV10": -2.32, "rev-vdW-DF2": -2.1, "optB88-vdW": -2.5, "HSE06-D3(BJ)": -2.32, "ωB97M-V": -2.35}, {"member": "amorphous SiO₂ with 4.1 OH per nm²", "note": "OctPO₃H₂ + OH* → PC₈H₁₈O₃* + H₂O, up to 4.1 per nm². Its own record lists a doubt.", "r²SCAN+rVV10": -0.88, "rev-vdW-DF2": -0.78, "optB88-vdW": -1.14, "HSE06-D3(BJ)": -0.97, "ωB97M-V": -1.02}, {"member": "amorphous Si₃N₄ with 4.3 NH₂ and 4.3 NH per nm²", "note": "OctPO₃H₂ + NH₂* → PC₈H₁₈O₃* + NH₃, up to 4.3 per nm².", "r²SCAN+rVV10": -1.71, "rev-vdW-DF2": -1.6, "optB88-vdW": -1.97, "HSE06-D3(BJ)": -1.78, "ωB97M-V": -1.81}, {"member": "bare Cu(111)", "note": "OctPO₃H₂ → PC₈H₁₈O₃* + ½ H₂ (scission of its O–H bond), up to 5.4 per nm².", "r²SCAN+rVV10": -2.07, "rev-vdW-DF2": -1.62, "optB88-vdW": -2.07, "RPBE": 0.99}, {"member": "bare Mo(110)", "note": "OctPO₃H₂ → PC₈H₁₈O₃* + ½ H₂ (scission of its O–H bond), up to 5.9 per nm².", "r²SCAN+rVV10": -3.2, "rev-vdW-DF2": -2.83, "optB88-vdW": -3.26, "RPBE": 0.08}, {"member": "bare Ru(0001)", "note": "OctPO₃H₂ → PC₈H₁₈O₃* + ½ H₂ (scission of its O–H bond), up to 5.7 per nm².", "r²SCAN+rVV10": -2.67, "rev-vdW-DF2": -2.25, "optB88-vdW": -2.63, "RPBE": 0.5}, {"member": "bare TiN(100)", "note": "OctPO₃H₂ → PC₈H₁₈O₃* + ½ H₂ (scission of its O–H bond at the face's N), up to 5.0 per nm². Its own record lists a doubt.", "r²SCAN+rVV10": -3.86, "rev-vdW-DF2": -3.42, "optB88-vdW": -3.92, "RPBE": -0.97}, {"member": "bare W(110)", "note": "OctPO₃H₂ → PC₈H₁₈O₃* + ½ H₂ (scission of its O–H bond), up to 5.4 per nm². Its own record lists a doubt.", "r²SCAN+rVV10": -3.25, "rev-vdW-DF2": -2.91, "optB88-vdW": -3.3}, {"member": "methylated amorphous SiO₂ (a model of SiOCH), with 2.8 Si–CH₃ and 1.4 OH per nm²", "note": "OctPO₃H₂ + OH* → PC₈H₁₈O₃* + H₂O, up to 0.7 per nm². Its own record lists a doubt.", "r²SCAN+rVV10": -0.68, "rev-vdW-DF2": -0.6, "optB88-vdW": -0.91, "HSE06-D3(BJ)": -0.81, "ωB97M-V": -0.79}], "agreement": {"margin": 0.03, "all methods but RPBE": {"on_each_member's_sign": {"agree": 9, "disagree": 0}, "on_each_pair's_order": {"agree": 35, "disagree": 0, "too_close_to_tell": 1}}, "all methods": {"on_each_member's_sign": {"agree": 6, "disagree": 3}, "on_each_pair's_order": {"agree": 35, "disagree": 0, "too_close_to_tell": 1}}, "rev-vdW-DF2 against r²SCAN+rVV10": {"on_each_member's_sign": {"agree": 9, "disagree": 0}, "on_each_pair's_order": {"agree": 35, "disagree": 0, "too_close_to_tell": 1}, "mean_difference": 0.281, "mean_absolute_difference_as_percent_of_the_mean_size": 12.3, "mean_absolute_difference_in_changes_between_members_as_percent_of_their_mean_size": 14.0}, "optB88-vdW against r²SCAN+rVV10": {"on_each_member's_sign": {"agree": 9, "disagree": 0}, "on_each_pair's_order": {"agree": 36, "disagree": 0}, "mean_difference": -0.118, "mean_absolute_difference_as_percent_of_the_mean_size": 5.5, "mean_absolute_difference_in_changes_between_members_as_percent_of_their_mean_size": 10.5}, "HSE06-D3(BJ) against r²SCAN+rVV10": {"on_each_member's_sign": {"agree": 4, "disagree": 0}, "on_each_pair's_order": {"agree": 6, "disagree": 0}, "mean_difference": -0.0725, "mean_absolute_difference_as_percent_of_the_mean_size": 5.2, "mean_absolute_difference_in_changes_between_members_as_percent_of_their_mean_size": 7.1}, "ωB97M-V against r²SCAN+rVV10": {"on_each_member's_sign": {"agree": 4, "disagree": 0}, "on_each_pair's_order": {"agree": 6, "disagree": 0}, "mean_difference": -0.095, "mean_absolute_difference_as_percent_of_the_mean_size": 6.8, "mean_absolute_difference_in_changes_between_members_as_percent_of_their_mean_size": 5.9}, "RPBE against r²SCAN+rVV10": {"on_each_member's_sign": {"agree": 1, "disagree": 3}, "on_each_pair's_order": {"agree": 6, "disagree": 0}, "mean_difference": 3.1, "mean_absolute_difference_as_percent_of_the_mean_size": 105.1, "mean_absolute_difference_in_changes_between_members_as_percent_of_their_mean_size": 21.7}}}]}